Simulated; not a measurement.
{"formula": "Ga3AlSb4", "space_group": "P-43m", "property": "point defect", "of": {"defect": "Al on Ga's site"}, "method": {"name": "r²SCAN+rVV10 supercell at one k-point, searched from several starting structures in PBEsol, corrected for its size, and set against HSE06's band edges", "program": "VASP 6.6.1, with our DFT code for the band edges and the permittivity, and pydefect 0.10.1 for the correction", "known_error": "This sort of defect wasn't checked systematically, but donors' levels deeper than 0.1 eV were 0.4 eV from measured ones on average, and anion vacancies' 0.6 eV; formation energies were 0.5 eV off for Schottky and Frenkel pairs, nearly all in halides, and a like calculation of neutral oxygen vacancies was 0.8 eV off."}, "notes": ["Charges from +2 to −2 were calculated, in a supercell of 48 atoms whose images lie 10.6 Å apart. There, at one mean-value k-point, away from Γ, VASP relaxed twelve defect structures with PBEsol, and then, with r²SCAN+rVV10, the best at each charge that the defect held. A relaxation stops, often at its first step in the second functional, once it is predicted to gain under 4 meV more in the first or 8 meV in the second, and that gain is counted. One that runs out of steps may have up to 50 meV left. The size correction (after Kumagai and Oba) uses a static permittivity of 14.8.", "An electron that might trap itself beside it wasn't sought. Only the nearest neighbours are listed, so longer bonds may be left out.", "The remaining notes are on the crystal's structure and ground state.", "Without spin–orbit coupling, a narrow gap in r²SCAN+rVV10 of a compound of Sb, Te, Hg or Tl can be too wide as well as too narrow.", "With spin–orbit coupling a gap in r²SCAN+rVV10 is usually too narrow, so it needn't be nearer the real one than the gap without."], "structure": {"cell": {"a": 6.119}, "sites": [["Ga", "3c", 0, 0.5, 0.5], ["Al", "1a", 0, 0, 0], ["Sb", "4e", 0.2507, 0.2507, 0.2507]], "relaxed_in": "r²SCAN+rVV10", "starting_structure": "an ordered model of a disordered alloy, made by putting other elements into a structure from the Materials Project or the Crystallography Open Database and relaxing it with the learned potential PET-OMat"}, "values": {"host_band_gap_eV": 1.06, "stable_charges": [0], "transition_levels": [], "formation_energy_with_fermi_level_at_valence_band_top_eV": {"0": 0.04}, "formation_energy_with_fermi_level_in_mid_gap_eV": 0.04, "growth_for_these_energies": {"favours_the_defect": "most", "chemical_potentials_from_elements_at_0_K_eV": {"Al": -0.47, "Ga": -0.41}, "in_equilibrium_with": ["solid AlSb from the Materials Project"]}}, "ground_state": {"method": "r²SCAN+rVV10", "program": "our DFT code", "energy_above_hull_meV_per_atom": 2, "magnetic_order": "none"}, "notes_on_the_results": {"notes": ["Aligned by the mean electrostatic potential, HSE06's valence-band top lies 0.15 eV below r²SCAN+rVV10's, and its conduction-band bottom 0.20 eV above r²SCAN+rVV10's, whose gap is 0.71 eV with the supercell's settings. These values leave out spin–orbit coupling, which narrows the ground state's gap by 0.22 eV. Unless it is said below, a deep level stays put while those edges move, so its depth changes by that edge's shift.", "The defect is neutral at every Fermi level, with no level in the gap.", "At a charge of 0, it has 4 Sb at 2.66 Å, where Ga had 4 Sb at 2.65 Å.", "These energies put the crystal 2 meV per atom above its competing phases of other formulas, which is within the functional's error, so it is taken as level with them, which narrows the chemical potentials' range or fixes them."]}, "run_times": {"this_property": ["Our DFT code, r²SCAN single point, 2 runs (8 atoms): 6 s (54 k-points) and 10 s (256 k-points) on 4 vCPUs (AMD EPYC).", "Our DFT code, r²SCAN single point with band energies, 3 runs (8 atoms, 5×5×5 k-mesh): from 6 s (bands at 4 k-points) to 12 s (bands at 36 k-points) on 4 vCPUs (AMD EPYC), summing to 27 s.", "Our DFT code, HSE06 single point with band energies (8 atoms, 5×5×5 k-mesh, bands at 2 k-points): 44 s on 16 vCPUs (AMD EPYC).", "Our DFT code, r²SCAN DFPT Γ-point phonons, permittivity and Born charges with their ground state (8 atoms, 256 k-points, 256-point k-mesh for the density and further k-points of its own for the field's response): 49 s on 16 vCPUs (AMD EPYC).", "pydefect, finite-size charge corrections, 11 runs: 2 to 3 s each on 4 vCPUs (AMD EPYC), summing to 25 s.", "Its runs, timed or not, include those on the perfect crystal, and any on an element, but not those behind its hull of competing phases."]}}